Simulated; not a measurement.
{"material": "amorphous Hf₀.₈Si₀.₂O₂ on InGaAs₂", "family": "amorphous insulators on silicon, germanium and other cubic channels", "design": {"channel": "InGaAs2", "host": "Hf", "guest": "Si", "share": 0.2, "nitrogen": 0}, "what": "one periodic stack of amorphous Hf₀.₈Si₀.₂O₂ and InGaAs₂(001), with two interfaces", "formula": "Ga24Hf36In24As40O102Si9", "method": "A stack is periodic, with two abrupt interfaces on InGaAs₂(001), and has no native oxide, interlayer, hydrogen or fixed charge. Both of the channel's faces end in Ga and In. The insulator has just enough extra anions to take the electrons of the faces' cut bonds. The channel is an unstrained, ordered cell of eight atoms, and not a random alloy. The insulator was melted and quenched between the faces by the learned potential PET-MAD, with every mass set to 25 u, under restraints that keep the channel whole, its back bonds free of anions, the anions apart and the film unpolarised. Then r²SCAN relaxed it for up to about eight steps at one k-point, with the channel's inner planes held, and lined up the two sides by the potentials at their atoms. The insulator's edges are medians over 6 cells of the glass alone, which PET-MAD quenched and r²SCAN relaxed. They are from PBE0 with 1/ε∞ of exact exchange, in one snapshot of PET-MAD's zero-point and 300 K vibrations. The channel's edges are HSE06's at r²SCAN's lattice, with the valence edge raised as spin–orbit coupling raises r²SCAN's. The code is our DFT code, but for the channel's lattice and spin–orbit shift and the glass's ε∞, which are VASP's.", "check_against_measurements": {"summary": "This method failed its check, against internal photoemission from one group on 12 channels and photoemission from seven groups on silicon. Between channels, a change in the insulator's conduction edge over the channel's valence edge was 0.68 eV off (root mean square), where 0.5 was allowed and predicting no change gives 0.70. A change of insulator was 0.69 eV off for electrons, against 0.64, and 0.87 for holes, against 0.92. Without silica, both were about twice as far off as predicting no change. Against internal photoemission, the conduction edges of insulators other than silica lay 0.5 eV too low on silicon, on average, and 0.5 eV too high on germanium. Barriers for holes were 0.7 eV too high on average, and Al₂O₃'s and HfO₂'s on silicon 0.9 to 2.3 eV too high. Nine of the alloy channels weren't compared, SiGe among them. The channel's gap, which the barrier for electrons subtracts, is unchecked, as are the density, the permittivity and the bonds.", "properties": {}}, "caveats": ["The potential feels no long-range field, and it sets where the ions near the interface end up, and so the interface's dipole. Melting eight pairs again in r²SCAN moved their mean barriers by up to 0.7 eV, and the standard errors leave that out.", "A stack has a gap if r²SCAN gives it over 0.3 eV at its one k-point. The others are averaged in, and the mean is unsound if they are the majority.", "By our own rule, a cell is partly crystallised if its cations' strongest Bragg peak is over half a perfect crystal's. Glassy ones have 0.15 to 0.4 of it, and some lie between.", "The hybrid's gaps of these glasses can miss those of real films by about 2 eV either way. Silica's is 9.9 eV against a measured 8.9 (Afanas'ev and Stesmans, 2000)."], "against_photoemission": "This very pair wasn't compared. In the check's HfO₂ on InGaAs₂, the insulator's conduction edge over the channel's valence edge is within 0.1 eV of one group's measured value, and the barrier for holes is 0.55 eV above what follows from that group's gap of the insulator. This design may miss by another amount.", "this_stack": {"electron_barrier_ev": 2.98, "hole_barrier_ev": 3.094, "r2scan_gap_at_one_k_point_ev": 1.454}, "mean_of_all_stacks": {"electron_barrier_ev": 3.099, "hole_barrier_ev": 2.979, "percent_with_a_gap": 100.0}, "partly_crystallised": false, "strongest_bragg_peak_of_the_cations": 0.164, "mean_atom_of_the_channel_faces": {"bonds_to_insulator_anions": 2.188, "bonds_to_insulator_cations": 0.062, "bonds_along_the_face": 0.0, "share_with_under_four_bonds": 0.062}, "largest_force_left_ev_angstrom": 0.074, "quench_ps": 13.8, "structure_from_learned_potential": {"lattice_angstrom": [[11.782, 0.0, 0.0], [0.0, 11.782, 0.0], [0.0, 0.0, 31.794]], "sites_fractional": [["Ga", 0.0063, 0.0317, 0.4714], ["In", 0.2832, 0.2642, 0.4757], ["Ga", 0.0079, 0.4805, 0.4429], ["In", 0.2669, 0.7787, 0.4624], ["Ga", 0.4544, 0.0191, 0.4842], ["In", 0.7851, 0.3008, 0.4625], ["Ga", 0.4789, 0.5045, 0.4513], ["In", 0.6915, 0.7013, 0.4616], ["As", 0.1335, 0.347, 0.4135], ["As", 0.3898, 0.1288, 0.4208], ["As", 0.105, 0.8838, 0.423], ["As", 0.3774, 0.6439, 0.4103], ["As", 0.6151, 0.3807, 0.416], ["As", 0.89, 0.1398, 0.4189], ["As", 0.6005, 0.8757, 0.4233], ["As", 0.879, 0.6275, 0.4151], ["Ga", 0.0012, 0.245, 0.3682], ["In", 0.2487, 0.0017, 0.374], ["Ga", 0.9996, 0.7553, 0.3715], ["In", 0.2482, 0.4987, 0.3699], ["Ga", 0.5038, 0.248, 0.3711], ["In", 0.7483, 0.9967, 0.3758], ["Ga", 0.5077, 0.7601, 0.3689], ["In", 0.7495, 0.5016, 0.3682], ["As", 0.1151, 0.125, 0.3242], ["As", 0.385, 0.375, 0.3242], ["As", 0.1151, 0.625, 0.3242], ["As", 0.385, 0.875, 0.3242], ["As", 0.6151, 0.125, 0.3242], ["As", 0.885, 0.375, 0.3242], ["As", 0.6151, 0.625, 0.3242], ["As", 0.885, 0.875, 0.3242], ["Ga", 0.0, 0.0, 0.2779], ["In", 0.25, 0.25, 0.2779], ["Ga", 0.0, 0.5, 0.2779], ["In", 0.25, 0.75, 0.2779], ["Ga", 0.5, 0.0, 0.2779], ["In", 0.75, 0.25, 0.2779], ["Ga", 0.5, 0.5, 0.2779], ["In", 0.75, 0.75, 0.2779], ["As", 0.1151, 0.375, 0.2316], ["As", 0.385, 0.125, 0.2316], ["As", 0.1151, 0.875, 0.2316], ["As", 0.385, 0.625, 0.2316], ["As", 0.6151, 0.375, 0.2316], ["As", 0.885, 0.125, 0.2316], ["As", 0.6151, 0.875, 0.2316], ["As", 0.885, 0.625, 0.2316], ["Ga", 0.0, 0.25, 0.1853], ["In", 0.25, 0.0, 0.1853], ["Ga", 0.0, 0.75, 0.1853], ["In", 0.25, 0.5, 0.1853], ["Ga", 0.5, 0.25, 0.1853], ["In", 0.75, 0.0, 0.1853], ["Ga", 0.5, 0.75, 0.1853], ["In", 0.75, 0.5, 0.1853], ["As", 0.1151, 0.125, 0.139], ["As", 0.385, 0.375, 0.139], ["As", 0.1151, 0.625, 0.139], ["As", 0.385, 0.875, 0.139], ["As", 0.6151, 0.125, 0.139], ["As", 0.885, 0.375, 0.139], ["As", 0.6151, 0.625, 0.139], ["As", 0.885, 0.875, 0.139], ["Ga", 0.0026, 0.0019, 0.0927], ["In", 0.2567, 0.2412, 0.0899], ["Ga", 0.0044, 0.5038, 0.0902], ["In", 0.2525, 0.7467, 0.0908], ["Ga", 0.5091, 0.9893, 0.0935], ["In", 0.7533, 0.2447, 0.0935], ["Ga", 0.498, 0.5029, 0.0964], ["In", 0.7604, 0.7407, 0.0932], ["As", 0.1278, 0.3804, 0.0415], ["As", 0.4024, 0.109, 0.0458], ["As", 0.1178, 0.8825, 0.0458], ["As", 0.3891, 0.6123, 0.0468], ["As", 0.621, 0.3841, 0.0544], ["As", 0.8847, 0.1212, 0.0432], ["As", 0.6327, 0.8664, 0.0461], ["As", 0.889, 0.6263, 0.0413], ["Ga", 0.9571, 0.298, 0.0106], ["In", 0.268, 0.984, 0.9977], ["Ga", 0.001, 0.7643, 0.9979], ["In", 0.2956, 0.4615, 0.9904], ["Ga", 0.5266, 0.2515, 0.0095], ["In", 0.7696, 0.9799, 0.9939], ["Ga", 0.5394, 0.7131, 0.0054], ["In", 0.7444, 0.4928, 0.9999], ["Hf", 0.1796, 0.5075, 0.693], ["O", 0.5048, 0.7776, 0.9525], ["O", 0.6427, 0.2092, 0.975], ["Si", 0.8875, 0.0972, 0.7939], ["Si", 0.5212, 0.8397, 0.6787], ["Hf", 0.2215, 0.8123, 0.678], ["O", 0.4405, 0.834, 0.7914], ["Hf", 0.5925, 0.2084, 0.7602], ["Hf", 0.6689, 0.1506, 0.9186], ["O", 0.405, 0.5146, 0.5653], ["O", 0.0845, 0.8619, 0.803], ["Hf", 0.1183, 0.0805, 0.7175], ["O", 0.812, 0.5421, 0.654], ["O", 0.2341, 0.7936, 0.6151], ["Si", 0.7291, 0.4812, 0.7738], ["O", 0.992, 0.6225, 0.7978], ["Si", 0.7708, 0.4976, 0.6067], ["O", 0.2744, 0.1635, 0.6905], ["Hf", 0.4468, 0.1, 0.8468], ["O", 0.7454, 0.8722, 0.8813], ["Si", 0.5437, 0.9135, 0.7737], ["O", 0.397, 0.3377, 0.6598], ["Hf", 0.3597, 0.353, 0.5976], ["Hf", 0.5478, 0.6187, 0.5539], ["O", 0.1629, 0.9189, 0.5533], ["Hf", 0.8534, 0.8163, 0.5362], ["Hf", 0.1476, 0.4232, 0.8775], ["O", 0.5608, 0.8889, 0.7247], ["O", 0.3557, 0.9005, 0.4998], ["O", 0.5326, 0.7023, 0.6778], ["O", 0.2547, 0.3709, 0.832], ["Hf", 0.0708, 0.9198, 0.6096], ["O", 0.272, 0.6894, 0.5217], ["O", 0.9034, 0.8659, 0.9664], ["O", 0.4592, 0.5307, 0.8066], ["Hf", 0.4935, 0.6118, 0.9192], ["O", 0.6623, 0.2045, 0.7021], ["O", 0.0185, 0.3421, 0.6062], ["Hf", 0.6451, 0.2661, 0.638], ["Hf", 0.559, 0.4201, 0.8333], ["O", 0.8615, 0.374, 0.9788], ["O", 0.2604, 0.8771, 0.9453], ["O", 0.3443, 0.6024, 0.9545], ["O", 0.3535, 0.6469, 0.881], ["O", 0.2654, 0.3759, 0.7241], ["O", 0.5963, 0.8972, 0.6427], ["Hf", 0.9719, 0.5456, 0.5271], ["O", 0.7458, 0.3688, 0.598], ["O", 0.0509, 0.7864, 0.6622], ["Hf", 0.7499, 0.0811, 0.5398], ["O", 0.3698, 0.1423, 0.5191], ["O", 0.6933, 0.5713, 0.738], ["O", 0.1739, 0.9819, 0.6583], ["O", 0.5467, 0.7281, 0.8724], ["Si", 0.719, 0.9482, 0.8398], ["O", 0.8116, 0.2097, 0.6478], ["O", 0.4946, 0.1217, 0.6413], ["Hf", 0.5645, 0.8784, 0.9076], ["O", 0.0047, 0.16, 0.6819], ["Hf", 0.7625, 0.917, 0.6369], ["O", 0.6607, 0.1302, 0.5909], ["O", 0.2577, 0.7084, 0.8044], ["Si", 0.0918, 0.4528, 0.6118], ["O", 0.6486, 0.3675, 0.7704], ["O", 0.1005, 0.0962, 0.5933], ["O", 0.9256, 0.9965, 0.6245], ["O", 0.3123, 0.1828, 0.5983], ["O", 0.8882, 0.9614, 0.504], ["O", 0.7141, 0.7208, 0.5261], ["Hf", 0.346, 0.0546, 0.6454], ["O", 0.7714, 0.2526, 0.885], ["O", 0.6109, 0.5944, 0.9724], ["O", 0.5164, 0.0484, 0.7833], ["O", 0.0446, 0.4086, 0.8163], ["O", 0.3533, 0.4398, 0.4781], ["O", 0.0782, 0.4685, 0.7434], ["Hf", 0.9342, 0.6798, 0.6363], ["O", 0.8412, 0.0738, 0.9228], ["O", 0.2527, 0.3819, 0.9252], ["O", 0.4433, 0.2469, 0.7361], ["O", 0.1328, 0.5921, 0.8817], ["O", 0.8632, 0.4502, 0.7672], ["O", 0.055, 0.0195, 0.8952], ["Hf", 0.9563, 0.1804, 0.6131], ["O", 0.5133, 0.2935, 0.585], ["O", 0.3878, 0.8884, 0.6724], ["O", 0.1109, 0.5258, 0.488], ["O", 0.9645, 0.7778, 0.8777], ["Hf", 0.9277, 0.1948, 0.8858], ["O", 0.3656, 0.9866, 0.5844], ["O", 0.6432, 0.9872, 0.9468], ["O", 0.6266, 0.0386, 0.8603], ["O", 0.4083, 0.3204, 0.98], ["Si", 0.9852, 0.4956, 0.7825], ["O", 0.8988, 0.4326, 0.4869], ["O", 0.5637, 0.5851, 0.491], ["O", 0.52, 0.2495, 0.8214], ["O", 0.1282, 0.1102, 0.4967], ["Hf", 0.4178, 0.6819, 0.826], ["O", 0.8436, 0.9977, 0.8271], ["Hf", 0.8306, 0.1359, 0.7056], ["Hf", 0.2187, 0.0811, 0.5492], ["Hf", 0.2438, 0.8769, 0.7915], ["Hf", 0.4925, 0.1229, 0.5726], ["O", 0.7725, 0.1484, 0.7708], ["Hf", 0.9171, 0.9149, 0.9056], ["Hf", 0.2584, 0.5135, 0.5241], ["O", 0.7027, 0.1967, 0.5005], ["O", 0.2977, 0.9996, 0.8282], ["Si", 0.3516, 0.2791, 0.7016], ["O", 0.1087, 0.5295, 0.5695], ["Hf", 0.1756, 0.3391, 0.7806], ["O", 0.1992, 0.8228, 0.8741], ["O", 0.66, 0.8858, 0.8002], ["O", 0.7819, 0.9894, 0.6926], ["O", 0.6556, 0.5768, 0.6003], ["O", 0.8849, 0.1616, 0.5589], ["Hf", 0.321, 0.8226, 0.5609], ["O", 0.4287, 0.9637, 0.89], ["O", 0.5648, 0.0284, 0.5252], ["Hf", 0.2319, 0.9888, 0.893], ["O", 0.208, 0.9228, 0.7319], ["O", 0.5312, 0.466, 0.8919], ["O", 0.6126, 0.4232, 0.6654], ["O", 0.7583, 0.9199, 0.5724], ["O", 0.2586, 0.1029, 0.9482], ["O", 0.2434, 0.6536, 0.7003], ["O", 0.2507, 0.3502, 0.545], ["O", 0.473, 0.7549, 0.5689], ["O", 0.0322, 0.3161, 0.8999], ["O", 0.7975, 0.7597, 0.654], ["O", 0.1016, 0.6946, 0.9639], ["O", 0.1607, 0.1828, 0.7642], ["O", 0.9603, 0.062, 0.7521], ["O", 0.6993, 0.5125, 0.822], ["O", 0.9488, 0.6951, 0.5073], ["Hf", 0.0779, 0.7234, 0.8382], ["Hf", 0.6514, 0.578, 0.6785], ["O", 0.8777, 0.5597, 0.5818], ["Hf", 0.227, 0.7115, 0.9242], ["O", 0.2998, 0.1617, 0.8727], ["O", 0.9547, 0.1814, 0.8245], ["O", 0.0464, 0.5389, 0.6509], ["Hf", 0.3452, 0.2358, 0.927], ["O", 0.5006, 0.1872, 0.9039], ["O", 0.2167, 0.4335, 0.6339], ["O", 0.9595, 0.7863, 0.5868]]}, "structure_after_r2scan": {"lattice_angstrom": [[11.782, 0.0, 0.0], [0.0, 11.782, 0.0], [0.0, 0.0, 31.794]], "sites_fractional": [["Ga", 0.0028, 0.0328, 0.4716], ["In", 0.2736, 0.264, 0.477], ["Ga", 0.0027, 0.4819, 0.4431], ["In", 0.2647, 0.7796, 0.4627], ["Ga", 0.4461, 0.0231, 0.4862], ["In", 0.7803, 0.2989, 0.4629], ["Ga", 0.4742, 0.5044, 0.4514], ["In", 0.6865, 0.6979, 0.4619], ["As", 0.129, 0.3475, 0.4142], ["As", 0.3861, 0.1319, 0.4218], ["As", 0.1019, 0.8837, 0.4231], ["As", 0.3747, 0.6454, 0.4103], ["As", 0.6115, 0.3798, 0.4165], ["As", 0.8868, 0.1399, 0.4188], ["As", 0.5985, 0.8738, 0.423], ["As", 0.8757, 0.6299, 0.4158], ["Ga", 0.9994, 0.2447, 0.3682], ["In", 0.2484, 0.0017, 0.3747], ["Ga", 0.9986, 0.7544, 0.3715], ["In", 0.2464, 0.4974, 0.3705], ["Ga", 0.5016, 0.2473, 0.3713], ["In", 0.7464, 0.9951, 0.3764], ["Ga", 0.5073, 0.7589, 0.3688], ["In", 0.7486, 0.5007, 0.3688], ["As", 0.1151, 0.125, 0.3242], ["As", 0.385, 0.375, 0.3242], ["As", 0.1151, 0.625, 0.3242], ["As", 0.385, 0.875, 0.3242], ["As", 0.6151, 0.125, 0.3242], ["As", 0.885, 0.375, 0.3242], ["As", 0.6151, 0.625, 0.3242], ["As", 0.885, 0.875, 0.3242], ["Ga", 0.0, 0.0, 0.2779], ["In", 0.25, 0.25, 0.2779], ["Ga", 0.0, 0.5, 0.2779], ["In", 0.25, 0.75, 0.2779], ["Ga", 0.5, 0.0, 0.2779], ["In", 0.75, 0.25, 0.2779], ["Ga", 0.5, 0.5, 0.2779], ["In", 0.75, 0.75, 0.2779], ["As", 0.1151, 0.375, 0.2316], ["As", 0.385, 0.125, 0.2316], ["As", 0.1151, 0.875, 0.2316], ["As", 0.385, 0.625, 0.2316], ["As", 0.6151, 0.375, 0.2316], ["As", 0.885, 0.125, 0.2316], ["As", 0.6151, 0.875, 0.2316], ["As", 0.885, 0.625, 0.2316], ["Ga", 0.0, 0.25, 0.1853], ["In", 0.25, 0.0, 0.1853], ["Ga", 0.0, 0.75, 0.1853], ["In", 0.25, 0.5, 0.1853], ["Ga", 0.5, 0.25, 0.1853], ["In", 0.75, 0.0, 0.1853], ["Ga", 0.5, 0.75, 0.1853], ["In", 0.75, 0.5, 0.1853], ["As", 0.1151, 0.125, 0.139], ["As", 0.385, 0.375, 0.139], ["As", 0.1151, 0.625, 0.139], ["As", 0.385, 0.875, 0.139], ["As", 0.6151, 0.125, 0.139], ["As", 0.885, 0.375, 0.139], ["As", 0.6151, 0.625, 0.139], ["As", 0.885, 0.875, 0.139], ["Ga", 0.9993, 0.0041, 0.0922], ["In", 0.2518, 0.2446, 0.0897], ["Ga", 0.001, 0.5062, 0.0895], ["In", 0.2487, 0.7492, 0.0907], ["Ga", 0.5045, 0.9935, 0.0938], ["In", 0.7514, 0.2466, 0.0931], ["Ga", 0.4956, 0.5048, 0.0962], ["In", 0.7581, 0.7425, 0.0928], ["As", 0.1185, 0.3805, 0.0406], ["As", 0.3947, 0.1104, 0.0458], ["As", 0.1103, 0.8819, 0.0452], ["As", 0.3816, 0.6113, 0.047], ["As", 0.6163, 0.3846, 0.054], ["As", 0.8792, 0.1216, 0.0419], ["As", 0.6217, 0.8654, 0.0473], ["As", 0.884, 0.6286, 0.0395], ["Ga", 0.9479, 0.2974, 0.0079], ["In", 0.2614, 0.9823, 0.9977], ["Ga", 0.9888, 0.7744, 0.9949], ["In", 0.2843, 0.4625, 0.99], ["Ga", 0.514, 0.2559, 0.0097], ["In", 0.7537, 0.9796, 0.9964], ["Ga", 0.531, 0.7116, 0.0062], ["In", 0.7375, 0.4931, 0.9988], ["Hf", 0.1742, 0.5118, 0.6927], ["O", 0.5016, 0.7798, 0.9537], ["O", 0.6287, 0.2113, 0.9749], ["Si", 0.8702, 0.0979, 0.7952], ["Si", 0.5105, 0.84, 0.6789], ["Hf", 0.2112, 0.8147, 0.6791], ["O", 0.433, 0.8281, 0.7919], ["Hf", 0.5816, 0.2088, 0.7613], ["Hf", 0.6466, 0.1572, 0.9181], ["O", 0.3996, 0.5131, 0.565], ["O", 0.0777, 0.8614, 0.8027], ["Hf", 0.1094, 0.0822, 0.7196], ["O", 0.803, 0.5459, 0.6553], ["O", 0.2246, 0.7955, 0.6158], ["Si", 0.7237, 0.4792, 0.775], ["O", 0.9787, 0.6268, 0.7986], ["Si", 0.7636, 0.5004, 0.6079], ["O", 0.264, 0.1649, 0.6918], ["Hf", 0.4342, 0.1001, 0.8458], ["O", 0.7294, 0.8747, 0.8812], ["Si", 0.5319, 0.912, 0.774], ["O", 0.3911, 0.3325, 0.6594], ["Hf", 0.3535, 0.3524, 0.5974], ["Hf", 0.5415, 0.6197, 0.5543], ["O", 0.1538, 0.9195, 0.5534], ["Hf", 0.8486, 0.8159, 0.5358], ["Hf", 0.1341, 0.4319, 0.8769], ["O", 0.5499, 0.8894, 0.7248], ["O", 0.347, 0.9035, 0.5009], ["O", 0.5226, 0.7028, 0.6786], ["O", 0.244, 0.375, 0.8328], ["Hf", 0.0623, 0.9213, 0.6099], ["O", 0.2659, 0.6891, 0.5217], ["O", 0.8915, 0.8826, 0.9648], ["O", 0.47, 0.521, 0.8128], ["Hf", 0.4842, 0.6125, 0.9202], ["O", 0.6532, 0.2079, 0.7026], ["O", 0.0145, 0.3418, 0.6084], ["Hf", 0.6381, 0.2677, 0.639], ["Hf", 0.5736, 0.4088, 0.841], ["O", 0.849, 0.3694, 0.9757], ["O", 0.2597, 0.874, 0.9453], ["O", 0.3349, 0.6056, 0.9558], ["O", 0.344, 0.6364, 0.881], ["O", 0.2593, 0.3801, 0.7232], ["O", 0.5863, 0.8966, 0.6429], ["Hf", 0.9653, 0.5426, 0.5276], ["O", 0.7382, 0.3712, 0.5996], ["O", 0.0418, 0.7882, 0.6631], ["Hf", 0.7445, 0.0807, 0.5408], ["O", 0.3643, 0.1418, 0.5201], ["O", 0.6795, 0.5685, 0.74], ["O", 0.1637, 0.9833, 0.6594], ["O", 0.534, 0.7278, 0.8733], ["Si", 0.7072, 0.9504, 0.8396], ["O", 0.8047, 0.2116, 0.6489], ["O", 0.4846, 0.1169, 0.6425], ["Hf", 0.5579, 0.8777, 0.9077], ["O", 0.9957, 0.1563, 0.683], ["Hf", 0.7513, 0.9205, 0.6363], ["O", 0.6553, 0.1267, 0.5928], ["O", 0.2519, 0.7005, 0.8036], ["Si", 0.0869, 0.454, 0.6125], ["O", 0.6486, 0.3622, 0.7732], ["O", 0.0937, 0.097, 0.5939], ["O", 0.9164, 0.9979, 0.6238], ["O", 0.3049, 0.1827, 0.5987], ["O", 0.8852, 0.9618, 0.5043], ["O", 0.708, 0.7212, 0.5263], ["Hf", 0.3339, 0.0555, 0.6461], ["O", 0.7122, 0.291, 0.8808], ["O", 0.6028, 0.595, 0.9738], ["O", 0.5018, 0.0463, 0.7831], ["O", 0.0352, 0.4132, 0.815], ["O", 0.3468, 0.4404, 0.4772], ["O", 0.0735, 0.4788, 0.7431], ["Hf", 0.926, 0.6829, 0.6367], ["O", 0.8299, 0.1088, 0.9116], ["O", 0.2327, 0.3828, 0.9256], ["O", 0.4329, 0.2478, 0.7368], ["O", 0.1191, 0.5986, 0.8818], ["O", 0.8578, 0.4537, 0.7642], ["O", 0.0585, 0.0045, 0.8985], ["Hf", 0.9493, 0.1808, 0.6142], ["O", 0.5073, 0.2903, 0.5862], ["O", 0.3778, 0.8887, 0.6728], ["O", 0.1045, 0.5249, 0.4881], ["O", 0.9497, 0.7923, 0.8779], ["Hf", 0.8754, 0.2505, 0.8815], ["O", 0.3552, 0.986, 0.5851], ["O", 0.6405, 0.9933, 0.9455], ["O", 0.6182, 0.0458, 0.8588], ["O", 0.3956, 0.3212, 0.9792], ["Si", 0.9771, 0.5015, 0.7813], ["O", 0.8928, 0.4315, 0.4868], ["O", 0.5584, 0.5843, 0.4914], ["O", 0.5107, 0.2482, 0.8218], ["O", 0.1236, 0.1141, 0.4969], ["Hf", 0.4112, 0.6706, 0.8262], ["O", 0.8357, 0.9936, 0.8277], ["Hf", 0.8206, 0.1378, 0.7066], ["Hf", 0.2118, 0.0811, 0.5497], ["Hf", 0.2388, 0.8694, 0.7923], ["Hf", 0.4862, 0.1196, 0.5747], ["O", 0.7532, 0.1379, 0.7711], ["Hf", 0.9081, 0.9343, 0.9034], ["Hf", 0.253, 0.5134, 0.5234], ["O", 0.6971, 0.1912, 0.4995], ["O", 0.2907, 0.9959, 0.8281], ["Si", 0.3428, 0.2799, 0.7018], ["O", 0.1035, 0.5265, 0.5693], ["Hf", 0.1699, 0.3474, 0.7803], ["O", 0.1955, 0.8192, 0.8727], ["O", 0.6493, 0.8875, 0.8], ["O", 0.7737, 0.9925, 0.692], ["O", 0.6483, 0.5786, 0.6007], ["O", 0.877, 0.1653, 0.5599], ["Hf", 0.3115, 0.822, 0.562], ["O", 0.4249, 0.9663, 0.8901], ["O", 0.5585, 0.0276, 0.5268], ["Hf", 0.2276, 0.9858, 0.8932], ["O", 0.1996, 0.9233, 0.7333], ["O", 0.5292, 0.4655, 0.8971], ["O", 0.6032, 0.4255, 0.666], ["O", 0.7522, 0.9187, 0.5717], ["O", 0.2513, 0.1019, 0.9491], ["O", 0.2384, 0.6567, 0.7006], ["O", 0.2461, 0.348, 0.5438], ["O", 0.4638, 0.754, 0.5695], ["O", 0.0032, 0.3451, 0.898], ["O", 0.7905, 0.7652, 0.6536], ["O", 0.0885, 0.702, 0.9617], ["O", 0.1477, 0.192, 0.7646], ["O", 0.9502, 0.0688, 0.755], ["O", 0.7074, 0.5072, 0.8243], ["O", 0.9413, 0.6918, 0.508], ["Hf", 0.061, 0.7294, 0.8396], ["Hf", 0.6418, 0.5784, 0.6801], ["O", 0.8716, 0.5598, 0.5826], ["Hf", 0.2189, 0.7118, 0.9237], ["O", 0.2858, 0.1596, 0.8726], ["O", 0.9171, 0.1962, 0.8255], ["O", 0.0412, 0.5417, 0.6506], ["Hf", 0.3276, 0.2376, 0.9265], ["O", 0.4833, 0.1903, 0.9037], ["O", 0.2131, 0.4361, 0.6336], ["O", 0.953, 0.7864, 0.5869]]}, "definitions": "The barrier for holes is the channel's valence edge less the insulator's, and that for electrons is the insulator's conduction edge less the channel's. By our own rule, the glass's valence edge passes over one filled level for every 20 anions, which in oxides usually puts it 0.2 to 0.7 eV under the highest, and with nitrogen can put it further. Its conduction edge passes over up to as many empty levels that are spread over fewer than ten atoms.", "run_times": ["r²SCAN and HSE06 on the channel's crystal in our DFT code (8 atoms): 279 s on 16 vCPUs (AMD EPYC).", "melt, quench and vibrations of the glass with PET-MAD, 6 runs (105 atoms): 2,193 to 2,435 s each on 4 vCPUs (AMD EPYC).", "r²SCAN relaxation of the glass in our DFT code, 6 runs (105 atoms): 224 to 977 s each on 16 vCPUs (AMD EPYC, Intel Xeon).", "levels of the glass in our DFT code, once with HSE06 and twice with dielectric-dependent PBE0, 6 runs (105 atoms): 405 to 776 s each on 16 vCPUs (AMD EPYC, Intel Xeon).", "melt and quench of the insulator on the channel with PET-MAD, 10 runs (235 atoms): 498 to 1,116 s each on 16 vCPUs (AMD EPYC, Intel Xeon).", "r²SCAN relaxation of the stack in our DFT code, 10 runs (235 atoms): 388 to 716 s each on 16 vCPUs (Intel Xeon)."]}